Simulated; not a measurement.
{"material": "amorphous Zn₄₂Zr₃₀In₂₈ oxide", "nominal_atomic_percent": {"In": 11.48, "O": 59.02, "Zn": 17.21, "Zr": 12.3}, "how_its_cells_were_made": "The learned potential PET-MAD-S 1.6 cooled 6 melts of about 102 atoms (starting temperature 3300 to 4000 K) at 74 to 250 K/ps, with its pressure corrected to DFT's, to 45% of their starting temperature, and then to 300 K in a few ps. VASP, in r²SCAN+rVV10 without spin, then relaxed each glass's atoms and volume at 0 K. Springs kept the hot anions from pairing. So fast a quench leaves more disorder than a real glass has, and the composition may really crystallise or unmix.", "cell": "Number 3 of 6. One cell's values scatter about the glass's.", "atoms_in_the_cell": {"In": 12, "O": 62, "Zn": 18, "Zr": 13}, "structure": {"method": "A learned potential's quench, last relaxed in r²SCAN+rVV10 by our DFT code.", "cubic_cell_side_angstrom": 11.005, "positions_angstrom": {"In": [[8.88, 3.42, 9.45], [8.5, 4.18, 4.1], [3.83, 5.39, 9.62], [10.7, 3.2, 6.54], [6.12, 1.49, 5.34], [9.46, 6.29, 1.08], [2.7, 2.48, 8.38], [9.83, 10.28, 1.11], [9.89, 8.25, 9.52], [4.01, 10.04, 0.83], [0.92, 5.79, 8.13], [0.45, 9.7, 3.75]], "O": [[6.3, 10.46, 2.54], [6.99, 10.87, 8.15], [3.13, 6.56, 0.28], [1.91, 9.99, 7.82], [3.84, 4.38, 1.7], [4.46, 2.65, 4.41], [4.03, 0.84, 7.87], [5.33, 8.32, 0.72], [5.15, 8.97, 7.58], [10.62, 10.28, 9.99], [9.93, 2.36, 4.71], [2.22, 1.45, 10.18], [2.42, 9.32, 10.69], [7.53, 4.67, 8.31], [10.38, 8.23, 0.74], [1.35, 4.73, 6.31], [4.62, 0.01, 5.08], [1.29, 1.97, 6.97], [4.54, 7.48, 3.15], [6.25, 5.36, 2.74], [5.19, 5.92, 8.12], [0.37, 0.44, 2.04], [9.41, 9.37, 3.07], [1.95, 2.82, 3.86], [9.11, 9.55, 7.98], [8.6, 0.89, 1.97], [8.55, 7.81, 5.76], [7.45, 1.84, 10.01], [7.13, 2.69, 3.95], [10.13, 4.52, 8.08], [3.35, 1.08, 1.68], [10.5, 10.41, 5.62], [7.49, 10.82, 5.35], [1.59, 8.45, 2.51], [4.57, 5.55, 5.5], [3.58, 10.03, 2.9], [4.46, 3.07, 9.67], [7.19, 5.16, 5.68], [5.66, 2.43, 1.33], [6.31, 2.42, 7.18], [6.03, 8.1, 5.33], [1.56, 3.19, 1.02], [8.05, 10.29, 10.85], [5.68, 5.6, 10.77], [9.84, 5.03, 5.47], [8.23, 7.26, 10.57], [7.45, 7.38, 7.98], [1.67, 0.22, 4.55], [0.78, 7.27, 9.73], [0.19, 7.81, 4.8], [9.32, 1.68, 7.53], [10.34, 7.12, 7.63], [10.09, 1.79, 10.16], [2.81, 6.86, 7.97], [1.95, 4.4, 9.39], [9.67, 4.58, 10.96], [5.29, 0.25, 10.69], [3.81, 3.66, 7.0], [9.0, 5.96, 3.04], [0.63, 5.82, 1.36], [2.19, 5.64, 3.95], [3.3, 8.53, 5.44]], "Zn": [[6.99, 8.72, 0.05], [9.16, 0.79, 5.8], [2.65, 7.56, 3.86], [2.24, 8.42, 8.91], [0.6, 4.44, 10.88], [1.06, 0.14, 6.48], [1.92, 4.57, 2.35], [3.72, 10.24, 6.85], [9.27, 7.62, 3.99], [10.29, 8.67, 6.43], [5.62, 3.54, 2.91], [8.06, 10.73, 3.47], [0.47, 5.94, 4.91], [6.09, 6.34, 4.37], [0.56, 1.65, 0.41], [1.48, 10.79, 9.61], [0.31, 1.73, 3.52], [6.89, 6.23, 9.48]], "Zr": [[7.21, 9.09, 6.96], [3.25, 1.02, 3.69], [8.96, 0.36, 9.08], [5.69, 1.21, 8.86], [2.99, 4.1, 5.19], [5.79, 4.37, 7.0], [3.64, 2.66, 0.54], [8.69, 5.98, 7.01], [6.91, 0.97, 0.92], [4.9, 6.29, 1.44], [1.44, 7.6, 0.73], [5.15, 9.34, 3.84], [4.35, 7.37, 6.67]]}}, "density": {"method": "The volume that VASP's r²SCAN+rVV10 gave after the learned potential's quench.", "known_error": "It was 4% from the measured density (root mean square) in 45 oxide glasses and dense films.", "g_per_cm3": 5.9}, "thermal_conductivity": {"method": "Calculated by the harmonic theory of Allen and Feldman, in r²SCAN+rVV10 without spin, by our plane-wave PAW DFT code. That relaxed the cell's atoms again at its volume, to 0.003 eV/Å, and found its force constants by perturbation theory, at 500 eV and Γ. They were interpolated to 4×4×4 wavevectors, with the long-ranged forces of the Born charges. A mode's diffusivity sums its couplings to the others by the heat flux, and we gave that sum's delta function a Gaussian's standard deviation of 0.96 meV, which is four spacings of the lower half of the modes. The modes have Bose–Einstein statistics, and the structure is frozen at every temperature. Anharmonicity, the long free paths of sound waves, any electrons' heat and a film's interfaces are left out.", "known_error": "It usually reads low, and it failed its check on films. For about 55 bulk oxide glasses at room temperature, it gave a median 0.8 of the measured value, and 0.65 to 1.1 for eight in ten. About a quarter of those were measured as diffusivities, which we multiplied by our own heat capacities. For 19 oxide and nitride films the median was 0.8 too, but that range was 0.5 to 1.6, and it predicted the changes between one laboratory's films no better than assuming none. In–Zn and In–Ga–Zn oxides read 0.45 to 0.75, and no oxide of Hf or Zr could be checked. Other temperatures are nearly unchecked, and the cold values can be much lower still, as Si₃N₄'s was at 100 K.", "at_300_k_w_per_m_k": 0.889, "along_x_y_and_z_at_300_k_w_per_m_k": [0.864, 0.937, 0.867], "by_temperature_w_per_m_k": {"100 K": 0.487, "150 K": 0.65, "200 K": 0.762, "250 K": 0.838, "300 K": 0.889, "400 K": 0.951, "500 K": 0.984, "600 K": 1.0}}, "dielectric_response": {"method": "Perturbation theory in r²SCAN+rVV10 by our DFT code, on a shifted 2×2×2 mesh, with the ions' part from the harmonic modes at Γ. One soft mode can dominate that part in a cell.", "known_error": "These weren't themselves checked against measurements. In 356 oxide cells both constants were a median 2% above those of a method in VASP, whose static constant erred by about 25% against measured oxides. That one was 1.6 to 1.8 times too high for five of nine films with much La or Zr, and only 0.4 to 0.6 of the four highest measured constants, those of Nb₂O₅, SrTa₂O₆, LaLuO₃ and a bismuth borate.", "electronic_dielectric_constant": 4.38, "static_dielectric_constant": 17.4, "mean_born_charges_e": {"In": 3.34, "O": -2.32, "Zn": 2.13, "Zr": 5.0}}, "notes_on_the_results": {"remarks": ["1 of the 6 melts showed Bragg peaks at first, and ended amorphous only when cooled again, faster."]}, "run_times": ["r²SCAN+rVV10 relaxation, perturbation theory with a field and Allen–Feldman sums in our DFT code (105 atoms): 704 s on 16 vCPUs (AMD EPYC)."]}